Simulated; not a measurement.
{"film": "amorphous In–Ga oxide (In:Ga = 2:1)", "defect": "an added O₂ molecule", "series": "O₂ molecules in amorphous In–Ga oxide (In:Ga = 2:1), from site to site", "method": "Plane-wave PAW DFT in our DFT code, at the one k-point (¼, ¼, ¼) and at the film's own fixed lattice. r²SCAN found the structures, with the middle of a smooth cutoff at 330 eV in the searches and then at 540 eV. HSE06, DD-PBE0 and HISS are single points at those structures, at 510 eV. DD-PBE0 has 1/ε∞ = 0.259 of exact exchange, by the film's calculated ε∞, and HISS is a double range-separated hybrid. An even number of electrons was relaxed without spin, and then tested for a lower magnetic state in r²SCAN, but not in the hybrids. \"HSE06, relaxed\" is no single point, but has each structure converged again in HSE06. At each charge DFT relaxed starting structures about the site. Where a first round of those gave a form of the wanted sort, with an even number of electrons, a learned potential proposed more. The lowest form of that sort was taken, which needn't be the lowest in the cell. Where hops were searched, it then settled, step by step, into any lower minimum that it reaches with its charge kept, either over less than 0.2 eV or, if that minimum is no hop away, by a way no higher than its lowest hop. The film wasn't annealed about it. The two added O stay bonded: as a molecule at 0, a superoxide at −1 and a peroxide at −2. Unlike other even forms, the molecule was relaxed with spin, as a triplet, and has to keep at least 1.4 of its spin of 2 on its own atoms. Two separate added O may lie lower, and so may the charge −4, as two oxide ions. The first starts lay within about 3.5 Å of the chosen O, and were followed wherever they relaxed to. No dispersion correction was added, which would lower a molecule's energy in the film. Its turning and rattling are treated as harmonic vibrations, which is crude in a wide void. A hop moves the defect by over 1.5 Å, or changes which anions are bonded to each other. It keeps its charge all the way, and in r²SCAN has a barrier back of at least 0.15 eV. Ways on which the charge leaves for a band weren't aimed at, and don't count. A hop may only cross the void that it's in, and leaving that can take several times as much, so the lowest doesn't show how mobile it is. It starts beside its cell's widest void, so the barriers to leaving that are probably higher than those between narrower places. Only the triplet's moves to other voids were aimed at, and at most sites only to those in which the molecule has at least 1.6 of its spin. That shuts out narrow voids, and any where it shares its spin with the film's O. A way counts if it keeps 1.4 at every minimum, though it may have less at a saddle. Splitting, or bonding to the film's O as a singlet, may be easier. A hop's barrier is r²SCAN's highest saddle over the start, with no zero-point energy or correction for images. Where it has several, those within 0.1 eV of that one were tested too, and some lower ones, as where its prefactor is large. Its rate adds the waiting time over any of them that lengthens the wait by a quarter or more in some method. An untested one may still be the slowest. A rate is along that one way, and counts no time in any minimum but the start. A hop's end may fall further. A single hop may be undone, so these aren't the activation energies of diffusion. Climbing-image nudged elastic bands (NEBs) ran towards the likeliest neighbouring minima. A saddle was sought at each hump, and any that converged was relaxed down both sides, until saddles, or NEBs with no hump, joined the two ends, or a few rounds had run. The lowest hops found are given, with each sort of end in turn. Rates are from harmonic transition-state theory with quantum modes and no thermal expansion, times Skodje and Truhlar's tunnelling factor for a parabolic barrier. A prefactor is one saddle's rate divided by exp(−barrier/kT), so it includes the zero-point energy, which the barrier leaves out. Every method's rate has r²SCAN's prefactor, in which any other mode within 15 cm⁻¹ of zero counts as 15. The modes are the whole cell's, at the lower cutoff. Structures and charges are r²SCAN's. A way that was still unjoined after a few rounds of NEBs was dropped, unless those put it under every joined hop, in which case more were run. In, Ga and Zn count as bonded to O, F or N within 2.65, 2.35 and 2.5 Å, and to Cl within 0.35 more. Two anions are bonded within 2.1 Å, or 2.3 with Cl. A metal's count of O leaves out an added O₂. Its bond to O is broken or made if it passes that length by 0.15 Å on both sides.", "film's_making": "The film is modelled by 8 cubic, periodic and stoichiometric cells of 180 atoms, with no surface and no hydrogen of their own. A learned potential cooled each from a melt, at 10 K/ps from 1,900 to 700 K, at no pressure. r²SCAN relaxed the cells to zero pressure, though a cube keeps a shear stress of about 1 GPa, and aged them: it put a vacancy (neutral, and +2) or a proton at each O, or a hydride beside each metal atom, relaxed, undid that and relaxed again, and kept any form that was over 0.04 eV lower with no O–O or metal–metal bond. A wider search can still find lower ones. A sputtered or ALD film isn't made so, and its structure may differ.", "known_errors": "At 14 sites of seven such defects in two compositions, r²SCAN's search was repeated with about twice the starts and paths. Two, of F and Cl in an O's place, found lower starts and hadn't ended. Of the others' 14 lowest barriers, eight stayed within 0.05 eV, and six fell, by 3 to 23%, so a lower hop is often missed. Converged again in cells four times as large, in r²SCAN at the lower cutoff, 13 barriers moved by 0.06 eV (root mean square; 4% of their mean), and one of them by about 20%. Another, which moves 26 atoms, didn't converge there. At the same structures, 94 r²SCAN barriers, none of them O₂'s, differed in VASP by 0.05 eV (root mean square; 4% of their mean), and the oxide ion's by 9%. Against the RPA at the same structures, 131 barriers of F, Cl, N₂ and the oxide ion differed by 8% in r²SCAN, 4% in HSE06, 5% in DD-PBE0 and 14% in HISS (root mean squares, over their mean of 1.3 eV). These defects' prefactors weren't tested, and nor was the harmonic approximation.", "lab_check": "We know of no measured barrier or rate that is surely this defect's, so these values are unchecked.", "cell": {"atoms": "In48 Ga24 O108", "side_Å": 13.11, "film's_density_g/cm³": 6.44}, "site": "cell 8, site 120, an O that was chosen beside its cell's widest void", "charges": [{"charge": "0", "start": {"it_is": "a triplet O₂ molecule", "bonds": ["O–O at 1.234 Å"], "its_anions": [{"atom": "O", "its_metals_(and_how_many_O_each_has)": "In at 2.33 Å (5 O), In at 2.52 Å (6 O)", "Bader_charge_e": -0.21, "spin": 0.67}, {"atom": "O", "its_metals_(and_how_many_O_each_has)": "In at 2.64 Å (6 O), In at 2.65 Å (5 O)", "Bader_charge_e": -0.11, "spin": 0.86}]}, "other_charges'_lowest_forms,_with_electrons_at_the_conduction_edge": {"−1": {"away_Å": 0.2, "over_this_start,_with_that_move_but_no_barrier_eV": {"r²SCAN": -1.0, "HSE06": -1.34, "DD-PBE0": -1.7, "HISS": -1.99, "HSE06, relaxed": -1.36}}, "−2": {"away_Å": 0.4, "over_this_start,_with_that_move_but_no_barrier_eV": {"r²SCAN": -1.57, "HSE06": -2.15, "DD-PBE0": -2.86, "HISS": -3.49, "HSE06, relaxed": -2.19}}}, "search": "12 relaxations at neighbouring places, 12 NEBs and 10 saddles, some of which may be the same", "hops": "None with a converged saddle, and its charge and spin kept all the way, was found within about 3.5 eV, which doesn't show that there is none.", "notes": ["In r²SCAN, HSE06, DD-PBE0, HISS and relaxed HSE06, another charge's lowest form lies under this one, so it may sooner change its charge in a film that has free electrons. Doing so in place may take more."]}], "note_on_the_runs": "A run of rough relaxations has up to four, with the time of all and the steps of the longest.", "run_times": ["rough r²SCAN relaxations of a search, in our DFT code, 3 runs (182 atoms): 1,209 to 1,898 s each on 8 vCPUs (AMD EPYC, Intel Xeon).", "rough r²SCAN bands, with their saddles and descents, in our DFT code, 12 runs (182 atoms): 366 to 9,013 s each on 8 vCPUs (AMD EPYC, Intel Xeon)."]}